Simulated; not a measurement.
{"formula": "SrAg4In6", "space_group": "P-6m2", "property": "optical response and colour of a metal", "method": {"name": "r²SCAN", "program": "dft", "known_error": "In our tests on 21 metals, its reflectance near 633 nm missed the measured one by 4 percentage points in the median, but by 19 to 28 in copper, TiN and AuAl₂, and in an earlier test by 38 in VN."}, "notes": ["The spectrum is that of independent particles, without local fields or spin–orbit coupling. The free electrons' damping isn't calculated, but taken as 0.1 eV. The transitions between bands are smeared by 0.1 eV, and their lifetimes, which would smooth peaks and dips, are left out.", "A reflectance is a flat surface's at normal incidence, and the colour is that of its mirror reflection in daylight. They and ε are means over polarisations. The film is free-standing and has that mean ε, and the sunlight is AM1.5G. The sphere is far smaller than the wavelength, and a value for a range is a mean over photon energy.", "r²SCAN puts the filled d bands of Ag too high, so any transitions from them begin too low, in a true metal by some tenths of an eV.", "The lowest plasmon is taken as the first energy at which ε₁ rises through zero with an ε₂ under 2, or under 5 if that zero is sharp. The strongest peak of energy loss can lie far higher. Over 8 eV ε₁ often grazes zero, so the plasmon can be many eV wide, and another zero could have counted. Its energy hasn't been tested against measurement."], "values": {"unscreened_plasma_energy_of_free_electrons_eV": 4.76, "least_unscreened_plasma_energy_over_polarisations_eV": 4.43, "polarisation_of_plasmon_and_onset": "along c", "lowest_plasmon_eV": 10.4, "interband_onset_eV": null, "reflectance_percent": {"450 nm": 74, "550 nm": 76, "633 nm": 75, "650 nm": 75}, "permittivity_at_633_nm": {"ε1": -20, "ε2": 21}, "interband_ε2": {"0.5 eV": 158, "0.75 eV": 100, "1 eV": 64, "1.25 eV": 42, "1.5 eV": 30, "2 eV": 20, "3 eV": 8.2, "5 eV": 2.2}, "plasmonic_quality_−ε1/ε2_at_633_nm": 0.98, "colour_CIELAB": {"L*": 89, "a*": 0, "b*": 1, "C*": 1}, "sunlight_absorbed_by_an_opaque_piece_percent": 23, "daylight_through_a_10_nm_film_percent": 20, "width_of_hyperbolic_range_eV": 0.0, "absorption_of_a_small_sphere_in_water_um2_per_um3": {"400 to 700 nm": 11, "700 to 1350 nm": 2.6}, "mean_interband_ε2_from_800_to_2500_nm": 71}, "structure": {"cell": {"a": 8.068, "c": 4.578}, "sites": [["Sr", "1a", 0, 0, 0], ["Ag", "1c", "1/3", "2/3", 0], ["Ag", "3k", 0.7919, 0.2081, 0.5], ["In", "3j", 0.5354, 0.4646, 0], ["In", "3k", 0.1985, 0.8015, 0.5]], "relaxed_in": "r²SCAN", "starting_structure": "a calculated one from the Alexandria database"}, "ground_state": {"method": "r²SCAN", "program": "dft", "energy_above_hull_meV_per_atom": 25, "magnetic_order": "none"}, "notes_on_the_results": {"notes": ["The free electrons' plasma energy is 4.76 eV (4.4 across c and 5.3 along c). The plasmon is given for light polarised along c, where the crystal conducts best. With the transitions between bands, the lowest plasmon lies at 10.40 eV, where that polarisation's ε₁ rises through zero and ε₂, with the free electrons' part, is 0.74.", "For light polarised along c, the ε₂ of the transitions between bands is already over 1 at 0.3 eV, the lowest energy that is looked at, so no onset is given. A clear window, in which it stays under 1 just above the plasmon, is looked for only where the plasmon lies under 5 eV.", "At 633 nm, by axis, ε is −25 + 20i across c and −12 + 21i along c. Depending on the polarisation, it reflects 79% across c and 67% along c, a contrast of 12 points.", "The absorption of a small sphere of it in water has no strong, clear peak between 0.5 and 5 eV, but rises to 233 μm² per μm³ by 5 eV. The sphere's plasmon needs ε₁ near −3.5 and a small ε₂."]}, "run_times": {"this_property": ["r²SCAN single point with independent-particle optics (11 atoms, 360 k-points, 161 bands, k·p interpolation between the k-points): 2.1 min on 4 vCPUs (AMD EPYC)."]}}